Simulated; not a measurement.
{"formula": "C16H12Cl2CoN8", "space_group": "P-1", "property": "electronic permittivity and Born charges", "method": {"name": "HSE06 perturbation theory, with the ions held, on the structure from r²SCAN+rVV10, in its magnetic order", "program": "dft", "known_error": "In our tests of HSE06 on 15 magnetic insulators, beside four in which it gave no value or didn't finish, the electronic permittivity was typically 6% from the measured one, and no crystal's mean error was much over 10%, except in two compounds of Eu, whose values were 20 and 51% too high, but no tested crystal was molecular or hydrogen-bonded or was made of layers or chains."}, "notes": ["The indices and the reflectance, at normal incidence, hold well below the gap and above the vibrations, and the polarisability is by Clausius and Mossotti's relation. A single permittivity is a mean over directions, and the single index and the reflectance follow from the mean electronic permittivity. The principal indices are listed lowest first, and the birefringence is their spread.", "Tensors have x along a and y in the plane of a and b, and a Born tensor is that of the atom at its site's listed position, with a row for each direction of the field. An element's sites are numbered in the structure's order.", "The structure's stability wasn't tested in HSE06.", "The remaining notes are on the crystal's structure and ground state.", "Without a U, the gap in r²SCAN+rVV10 of a compound with moments on an open d shell can be several times too narrow.", "r²SCAN+rVV10 can choose the wrong magnetic order, or give one to a crystal that really has none."], "caution": "Some of these results are doubtful; see the notes after them.", "structure": {"cell": {"a": 7.186, "b": 7.44, "c": 8.732, "alpha": 104.83, "beta": 94.56, "gamma": 105.59}, "sites": [["Co", "1a", 0, 0, 0], ["C", "2i", 0.1248, 0.1535, 0.3634], ["C", "2i", 0.2202, 0.6813, 0.9176], ["C", "2i", 0.2361, 0.3801, 0.9247], ["C", "2i", 0.2456, 0.2225, 0.5104], ["C", "2i", 0.3829, 0.132, 0.2291], ["C", "2i", 0.4271, 0.6723, 0.3229], ["C", "2i", 0.4461, 0.2482, 0.5158], ["C", "2i", 0.4854, 0.7992, 0.629], ["N", "2i", 0.1569, 0.8095, 0.913], ["N", "2i", 0.1855, 0.2169, 0.9242], ["N", "2i", 0.1915, 0.1092, 0.2242], ["N", "2i", 0.3132, 0.5561, 0.9205], ["H", "2i", -0.0314, 0.132, 0.3548], ["H", "2i", 0.1837, 0.2539, 0.6196], ["H", "2i", 0.3316, 0.7825, 0.6329], ["H", "2i", 0.4312, 0.0943, 0.1139], ["H", "2i", 0.4227, 0.5216, 0.268], ["H", "2i", 0.4844, 0.757, 0.2427], ["Cl", "2i", 0.1786, 0.6721, 0.3265]], "relaxed_in": "r²SCAN+rVV10", "starting_structure": "a measured one from the Crystallography Open Database"}, "values": {"electronic_permittivity": 2.84, "refractive_index": 1.69, "principal_refractive_indices": [1.627, 1.685, 1.744], "birefringence": 0.117, "reflectance_below_the_gap": 0.065, "electronic_polarisability_Å3_per_formula_unit": 39.0, "electronic_permittivity_tensor": [[2.9, -0.14, 0.1], [-0.14, 2.88, 0.04], [0.1, 0.04, 2.75]], "born_charges_e": [{"site": "Co", "mean": 2.42, "tensor": [[1.99, -0.31, 0.43], [-0.25, 2.92, 0.17], [0.42, 0.04, 2.35]]}, {"site": "C1", "mean": 0.25, "tensor": [[0.38, 0.05, 0.39], [0.04, 0.04, 0.09], [-0.15, 0, 0.33]]}, {"site": "C2", "mean": 1.44, "tensor": [[1.48, -1.41, 0.08], [-1.82, 2.48, -0.14], [-0.07, 0.06, 0.37]]}, {"site": "C3", "mean": 1.36, "tensor": [[0.33, -0.11, 0.06], [0.17, 3.38, 0.07], [0.03, 0.02, 0.37]]}, {"site": "C4", "mean": -0.27, "tensor": [[-0.46, -0.07, -0.56], [-0.07, -0.14, -0.05], [-0.2, -0.03, -0.2]]}, {"site": "C5", "mean": 0.25, "tensor": [[0.23, 0.03, -0.19], [0.03, 0.02, -0.04], [0.28, 0.03, 0.51]]}, {"site": "C6", "mean": 0.33, "tensor": [[1.03, -0.03, -0.01], [0, 0.08, -0.05], [0.35, -0.08, -0.12]]}, {"site": "C7", "mean": 0.28, "tensor": [[0.21, 0.08, 0.26], [0.06, 0.04, 0.07], [0.05, 0.09, 0.58]]}, {"site": "C8", "mean": -0.3, "tensor": [[-0.05, 0.02, 0.11], [0.03, -0.15, 0.01], [-0.09, -0.04, -0.69]]}, {"site": "N1", "mean": -1.2, "tensor": [[-1.1, 0.71, 0.01], [0.85, -1.78, 0.02], [0.06, -0.07, -0.71]]}, {"site": "N2", "mean": -1.18, "tensor": [[-0.68, 0.09, -0.02], [-0.07, -2.16, -0.05], [-0.02, 0.06, -0.71]]}, {"site": "N3", "mean": -0.7, "tensor": [[-0.63, -0.01, -0.25], [0, -0.54, -0.05], [-0.24, -0.08, -0.93]]}, {"site": "N4", "mean": -1.72, "tensor": [[-1.19, 0.84, 0], [0.96, -3.5, 0.07], [0.11, 0.04, -0.48]]}, {"site": "H1", "mean": 0.11, "tensor": [[0.01, -0.04, -0.03], [-0.04, 0.18, -0.03], [0.03, -0.02, 0.16]]}, {"site": "H2", "mean": 0.12, "tensor": [[0.12, 0.01, 0.05], [0, 0.15, 0.01], [0.05, -0.01, 0.1]]}, {"site": "H3", "mean": 0.14, "tensor": [[0.06, -0.02, -0.01], [0, 0.18, -0.05], [-0.02, -0.03, 0.19]]}, {"site": "H4", "mean": 0.13, "tensor": [[0.11, 0.02, 0.07], [0.04, 0.22, 0.03], [0.04, 0.01, 0.06]]}, {"site": "H5", "mean": 0.06, "tensor": [[-0.07, 0.04, -0.07], [0, 0.13, -0.04], [-0.13, -0.05, 0.11]]}, {"site": "H6", "mean": 0.06, "tensor": [[-0.03, -0.05, -0.05], [-0.06, 0.08, 0.05], [-0.1, 0.07, 0.12]]}, {"site": "Cl", "mean": -0.39, "tensor": [[-0.76, 0.01, -0.05], [0, -0.18, -0.01], [-0.19, 0, -0.22]]}]}, "ground_state": {"method": "r²SCAN+rVV10", "program": "dft", "energy_above_hull_meV_per_atom": 307, "magnetic_order": "ferromagnetic", "kind_of_order_is_decided_in_this_method": false}, "notes_on_the_results": {"notes": ["Where the gap without exact exchange is narrow or closed, as it is here, HSE06's electronic permittivity can be far off.", "The remaining notes are on the crystal's structure and ground state.", "Its volume ends 6% smaller than in the measured structure from which it began. The calculation leaves out thermal and zero-point expansion.", "The magnetic order is undecided, since the lowest states are too close to rank with confidence. The spins lie 7.2 Å or more apart and hardly couple, so they would be paramagnetic at all but the lowest temperatures.", "With one of its ions in another spin state, the crystal lies lower than in the state to which the values belong."]}, "run_times": {"this_property": ["HSE06 single point (39 atoms, 18 k-points, spin-polarised): 81 s on 16 vCPUs (AMD EPYC).", "HSE06 DFPT permittivity and Born charges with their ground state (39 atoms, 18 k-points, further k-points of its own for the field's response, spin-polarised): 20 min on 32 vCPUs (Intel Xeon).", "Together these used 11 vCPU-hours."]}}